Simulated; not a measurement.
{"formula": "CeHf3O8", "space_group": "P-1", "property": "band gap", "method": {"name": "HSE06, without phonons or spin–orbit coupling, but for the values that name the coupling", "program": "dft", "known_error": "In our three tests on gaps that end in an empty f level, HSE06 without spin–orbit coupling lay 0 to 1.1 eV above the measured optical gap."}, "notes": ["HSE06's band edges were sought on its k-mesh, at points where the ground state's bands lie at or near their edges, and where its own levels pointed to a narrower gap. So a place that symmetry doesn't fix is usually taken from those bands, and is only rough.", "The change that spin–orbit coupling makes to the gap is from HSE06 made self-consistent with it.", "Coordinates of k are in the reciprocal axes of the conventional cell."], "structure": {"cell": {"a": 5.239, "b": 5.429, "c": 10.404, "alpha": 89.47, "beta": 88.98, "gamma": 82.34}, "sites": [["Ce", "2i", 0.2369, 0.2131, 0.2633], ["Hf", "2i", 0.2225, 0.7101, 0.4822], ["Hf", "2i", 0.2289, 0.2222, 0.7698], ["Hf", "2i", 0.2333, 0.7095, 0.9865], ["O", "2i", 0.0119, 0.4838, 0.1216], ["O", "2i", 0.0455, 0.9601, 0.1212], ["O", "2i", 0.0505, 0.465, 0.6238], ["O", "2i", 0.065, 0.9808, 0.6203], ["O", "2i", 0.4281, 0.9067, 0.8629], ["O", "2i", 0.4434, 0.8539, 0.3464], ["O", "2i", 0.4483, 0.3687, 0.4094], ["O", "2i", 0.4683, 0.3985, 0.8906]], "relaxed_in": "r²SCAN", "starting_structure": "an ordered model of a disordered alloy, made by putting other elements into a structure from the Materials Project or the Crystallography Open Database and relaxing it with the learned potential PET-OMat"}, "values": {"band_gap_eV": 3.93, "gap_type": "indirect, but nearly direct", "valence_top_at": "near k = (0.36, −0.14, 0)", "conduction_bottom_at": "zone-boundary point k = (0.5, 0.5, 0.5)", "least_direct_gap_eV": 3.94, "least_direct_gap_at": "near k = (0.36, −0.14, 0)", "band_gap_with_spin_orbit_eV": 3.83, "least_direct_gap_with_spin_orbit_eV": 3.84}, "ground_state": {"method": "r²SCAN", "program": "dft", "energy_above_hull_meV_per_atom": 62, "band_gap_eV": 2.39, "band_gap_with_spin_orbit_eV": 2.3, "magnetic_order": "none"}, "run_times": {"this_property": ["HSE06 single point with band energies, 2 runs (24 atoms): 88 s (18 k-points, bands at 3 k-points) and 5.8 min (50 k-points, bands at 8 k-points) on 16 vCPUs (AMD EPYC).", "HSE06+SOC single point with band energies (24 atoms, 18 k-points, bands at 3 k-points): 13 min on 16 vCPUs (AMD EPYC).", "Together these used 5.3 vCPU-hours."]}}